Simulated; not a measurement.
{"formula": "BaIn2ThBr8", "space_group": "Pmmm", "property": "Bader charges", "method": {"name": "r²SCAN+rVV10, with Bader's analysis of the density", "program": "our DFT code", "known_error": "In our tests on over 100 crystals, our DFT code's and VASP's mean charges of an element differed by 0.01 e in the median, and by about 0.3 e at most, in perchlorates, where our DFT code's match a calculation with all the electrons."}, "notes": ["Sites are numbered by element in the order of the structure's list, and are given only where an element's atoms differ by 0.05 e or more.", "A Bader charge is not an oxidation state: in a salt it's usually smaller, and in an alloy it also counts how the atoms share the space.", "Our own script averages the atoms' charges, and gives any maximum of the density on a bond between two like atoms of a non-metal or metalloid to those atoms.", "The values leave out spin–orbit coupling.", "The remaining notes are on the crystal's structure and ground state.", "The gap of a halide in r²SCAN+rVV10 is typically 25 to 35% too narrow, by our tests."], "values": {"mean_charges_e": {"Ba": 1.58, "In": 0.77, "Th": 2.47, "Br": -0.7}, "charges_of_unlike_sites_e": {"Br1": -0.75, "Br2": -0.67, "Br3": -0.69}, "mean_basin_volumes_Å3": {"Ba": 27.7, "In": 29.6, "Th": 21.5, "Br": 36.8}}, "structure": {"cell": {"a": 5.198, "b": 7.758, "c": 10.397}, "sites": [["Ba", "1a", 0, 0, 0], ["In", "2t", 0.5, 0.5, 0.2426], ["Th", "1c", 0, 0, 0.5], ["Br", "2o", 0.5, 0.2527, 0], ["Br", "2p", 0.5, 0.2134, 0.5], ["Br", "4u", 0, 0.2304, 0.2759]], "relaxed_in": "r²SCAN+rVV10", "starting_structure": "a calculated one from the Alexandria database"}, "ground_state": {"method": "r²SCAN+rVV10", "program": "our DFT code", "energy_above_hull_meV_per_atom": 67, "magnetic_order": "none"}, "notes_on_the_results": {"notes": ["The basins leave out 4% of the cell, where the density is under 0.001 electrons per bohr³.", "The remaining notes are on the crystal's structure and ground state.", "The crystal's relaxation began in space group P2/m with 12 atoms in the primitive cell, and ended within 0.03 Å of the higher symmetry of space group Pmmm."]}, "run_times": {"this_property": ["Our DFT code, r²SCAN+rVV10 single point with Bader charges (12 atoms, 96 k-points): 11 s on 16 vCPUs (Intel Xeon)."]}}